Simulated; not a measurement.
{"formula": "BaYFe2O5", "space_group": "P4/mmm", "property": "dielectric response", "method": {"name": "r²SCAN+U (U = 2.5 eV on Fe) finite displacements for the vibrations and the Born charges, by forces and Berry phases, and PBEsol+U (U = 3.5 eV on Fe) perturbation theory for the electronic permittivity, at 0 K, in its magnetic order", "program": "dft", "known_error": "In our tests on magnetic insulators, nearly all with a U, PBEsol's electronic permittivity on its own structures was typically 17% above the measured one (17 crystals, whose mean errors ran from 5 to 40%), and in CrN, where it stood in as it does here, both permittivities were about 35% above those of one measured film."}, "notes": ["The indices and the reflectance, at normal incidence, hold well below the gap and above the vibrations, and the polarisability is by Clausius and Mossotti's relation. A single permittivity is a mean over directions, and the single index and the reflectance follow from the mean electronic permittivity. The principal indices are listed lowest first, and the birefringence is their spread.", "Tensors have x along a and y in the plane of a and b, and a Born tensor is that of the atom at its site's listed position, with a row for each direction of the field. An element's sites are numbered in the structure's order.", "The listed frequencies are harmonic, at Γ and transverse, with each degenerate set given once, and a negative one is imaginary. Stability away from Γ wasn't calculated.", "The remaining notes are on the crystal's structure and ground state.", "A measured crystal that otherwise matches it is reported with a distortion to a lower symmetry, which the calculated one lacks.", "In our tests on oxides, the gap in r²SCAN with a U missed measured ones by 0.5 eV on average, and was about as often too wide as too narrow.", "r²SCAN+U can choose the wrong magnetic order, or give one to a crystal that really has none."], "caution": "Some of these results are doubtful; see the notes after them.", "structure": {"cell": {"a": 3.931, "c": 7.463}, "sites": [["Ba", "1a", 0, 0, 0], ["Y", "1b", 0, 0, 0.5], ["Fe", "2h", 0.5, 0.5, 0.2726], ["O", "1c", 0.5, 0.5, 0], ["O", "4i", 0, 0.5, 0.312]], "relaxed_in": "r²SCAN+U (U = 2.5 eV on Fe)", "starting_structure": "a calculated one from the Materials Project"}, "values": {"static_permittivity": null, "electronic_permittivity": 11.8, "ionic_permittivity": null, "refractive_index": 3.43, "principal_refractive_indices": [2.681, 2.681, 4.577], "birefringence": 1.896, "reflectance_below_the_gap": 0.301, "electronic_polarisability_Å3_per_formula_unit": 21.5, "static_permittivity_tensor": null, "electronic_permittivity_tensor": [[7.19, 0, 0], [0, 7.19, 0], [0, 0, 20.9]], "born_charges_e": [{"site": "Ba", "mean": 3.49, "tensor": [[2.89, 0, 0], [0, 2.89, 0], [0, 0, 4.69]]}, {"site": "Y", "mean": 2.6, "tensor": [[4.34, 0, 0], [0, 4.34, 0], [0, 0, -0.87]]}, {"site": "Fe", "mean": 4.76, "tensor": [[3.73, 0, 0], [0, 3.73, 0], [0, 0, 6.81]]}, {"site": "O1", "mean": -5.66, "tensor": [[-2.45, 0, 0], [0, -2.45, 0], [0, 0, -12.08]]}, {"site": "O2", "mean": -2.49, "tensor": [[-3.8, 0, 0], [0, -2.32, 0], [0, 0, -1.34]]}], "infrared_active_frequencies_cm-1": [-215, 93, 119, 165, 236, 252, 288, 341, 532], "permittivity_that_each_adds": null, "other_optical_frequencies_cm-1": [161, 194, 229, 311, 346, 436, 534], "highest_polar_longitudinal_frequency_cm-1": 629}, "ground_state": {"method": "r²SCAN+U", "program": "dft", "energy_above_hull_meV_per_atom": 36, "magnetic_order": "antiferromagnetic"}, "notes_on_the_results": {"notes": ["Perturbation theory here doesn't take r²SCAN with spin, so the electronic permittivity is PBEsol+U's, on the same structure. HSE06 gave no electronic permittivity. The response to a field didn't converge with the k-points of our usual mesh, and no finer one was run. So PBEsol stood in for HSE06, with a U of 3.5 eV on Fe. In our tests PBEsol+U's value was 8 to 34% above HSE06's in seven magnets, and 81% in one with a narrow gap, so it doesn't compare well with another crystal's in HSE06.", "The static permittivity is too unsure to count as a result. A vibration at Γ is imaginary, at 215i cm⁻¹, so in r²SCAN+U the crystal would distort, unless zero-point motion or heat holds it. The ions' response holds only at a minimum. Moving the atoms along the vibration at 215i cm⁻¹ would lower the space group to P4mm. From the electrons and the real vibrations alone, the static permittivity would be 31.3 in the plane of a and b and 34.2 along c, with a mean of 32.2.", "The lowest optical vibration's kinetic energy is 56% O, 30% Fe and 12% Y, and the highest one's 95% O.", "By site, the lowest vibration's kinetic energy is 54% O1, 30% Fe and 12% Y.", "With so narrow a gap the electronic permittivity can be far off.", "Whether it has a gap depends on its magnetic state, since it is a metal in at least one other that was tried.", "The structure's symmetry forbids piezoelectricity.", "For comparison, the crystal was relaxed again and calculated wholly in PBEsol, with a U of 3.5 eV on Fe. Its volume there is 1.7% smaller. That gives a mean electronic permittivity of 11.85 and no firm static one, with the lowest vibration at 190i cm⁻¹. That relaxation, and any run in PBEsol with phonons or Berry phases, count in this record's times, but not in its values.", "A separate calculation in HSE06, on the structure that is given, and free to go on to a finer k-mesh, gave a mean electronic permittivity of 7.93. HSE06 was usually the nearer to measurement in our tests on magnets, so this record's electronic permittivity and indices may be too high by more than its known error says. But with so narrow a gap HSE06's can be far off too.", "The remaining notes are on the crystal's structure and ground state.", "Another structure of this formula, one from the Materials Project in space group Pmma, lies 17 meV per atom below the crystal.", "The lowest calculated mixture of competing phases rests on the fitted energy of Fe, with which that metal's compounds are usually off by 0.1 eV for each of its atoms, and seldom by over 0.3. Alloys and other metal-rich compounds of Fe are left out in r²SCAN+U, and one of them might lower the mixture."]}, "run_times": {"this_property": ["r²SCAN+U finite-difference Γ-point phonons with their ground state (18 atoms, 147 k-points, spin-polarised): 13 min on 16 vCPUs (AMD EPYC).", "r²SCAN+U single point with Berry-phase polarisation, 13 runs (18 atoms, 7×7×7 k-mesh, spin-polarised): 81 s to 5.6 min each on 16 vCPUs, summing to 39 min.", "HSE06 single point (18 atoms, 32 k-points, spin-polarised): 33 s on 16 vCPUs (AMD EPYC).", "HSE06 DFPT permittivity and Born charges with their ground state (18 atoms, 32 k-points, spin-polarised): 2.8 h on 32 vCPUs (AMD EPYC).", "PBEsol+U single point, 4 runs (18 atoms, spin-polarised): from 13 s (36 k-points) to 36 s (256 k-points) on 4 vCPUs (AMD EPYC), summing to 1.8 min.", "PBEsol+U single point with band energies, 3 runs (18 atoms, 200 k-points, spin-polarised): from 13 s (bands at 27 k-points) to 22 s (bands at 61 k-points) on 16 vCPUs (AMD EPYC), summing to 53 s.", "PBEsol+U single point with band energies, 4 runs (18 atoms, 200 k-points, spin-polarised): from 24 s to 34 s (both of those: bands at 5 k-points) on 4 vCPUs (AMD EPYC), summing to 1.9 min.", "PBEsol+U DFPT permittivity and Born charges with their ground state (18 atoms, 200 k-points, 800-point k-mesh for the field's response in a reduced basis, spin-polarised): 7.1 min on 16 vCPUs (AMD EPYC).", "PBEsol+U relaxation (18 atoms, 100 k-points, spin-polarised, 6 steps): 14 s on 16 vCPUs (AMD EPYC).", "PBEsol+U DFPT Γ-point phonons, permittivity and Born charges with their ground state (18 atoms, 200 k-points, 800-point k-mesh for the field's response in a reduced basis, spin-polarised): 22 min on 32 vCPUs (AMD EPYC).", "Together these used 118 vCPU-hours."]}}